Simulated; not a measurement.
{"formula": "BaNd2Ti3O10", "space_group": "P2_1/m", "property": "the electronic and static permittivities, Born charges and optical vibrations at Γ", "method": {"name": "the dielectric response, starting from the crystal as relaxed in r²SCAN0", "program": "Our DFT code and perhaps", "run_in": "r²SCAN0", "as_run": ["Our DFT code calculated the response to a field by perturbation theory in r²SCAN0, for the relaxed crystal."], "by_quantity": ["birefringence: r²SCAN0, of the electrons alone, at long wavelengths; in size", "refractive index: r²SCAN0, of the electrons alone, at long wavelengths"], "in_general": "Perturbation theory gives the electronic permittivity and, except in most magnets, the Born charges. Where it can't take the ground state's functional, another stands in. Harmonic vibrations give the ions' part. Against measurements, r²SCAN's electronic permittivity was typically 5% off (HSE06's 2%), at worst 31% high or 66% low, and the top frequency 3%. Across 120 crystals, r²SCAN's static permittivity was typically 4% off below 20, and 21% above. Our DFT code gives the electrons' response and force constants. A repeat uses VASP. Our own scripts take slopes where runs give only forces or Berry phases, impose symmetry and sum rules, find the modes, and apply Gonze and Lee's formulas.", "caveats": ["Our PAW files hold the 4f electrons of Nd in the core, as those of a trivalent ion, so its 4f moments and levels are left out unless a method treats that shell by name."]}, "values": {"electronic_permittivity": 4.28, "static_permittivity": null, "refractive_index": 2.069, "birefringence": 0.045, "lowest_optical_vibration_at_Γ_in_cm⁻¹": null, "highest_vibration_at_Γ_without_the_longitudinal_shift_in_cm⁻¹": null, "highest_vibration_at_Γ_with_the_longitudinal_shift_in_cm⁻¹": null}, "structure": {"cell": {"a": 7.652, "b": 7.574, "c": 14.407, "beta": 97.54}, "sites": [["Ba", "2e", 0.1363, 0.25, 0.5209], ["Ba", "2e", 0.632, 0.25, 0.5464], ["Nd", "2e", 0.2259, 0.25, 0.8491], ["Nd", "2e", 0.291, 0.25, 0.1483], ["Nd", "2e", 0.7093, 0.25, 0.8463], ["Nd", "2e", 0.8005, 0.25, 0.148], ["Ti", "2a", 0, 0, 0], ["Ti", "2b", 0.5, 0, 0], ["Ti", "4f", 0.071, 0.4999, 0.2906], ["Ti", "4f", 0.4239, 0.5039, 0.7069], ["O", "2e", 0.0781, 0.25, 0.2812], ["O", "2e", 0.4182, 0.25, 0.7232], ["O", "2e", 0.5607, 0.25, 0.2517], ["O", "2e", 0.5544, 0.25, 1.0232], ["O", "2e", 0.9355, 0.25, 0.9817], ["O", "2e", 0.9456, 0.25, 0.752], ["O", "4f", 0.0457, 0.0401, 0.131], ["O", "4f", 0.0914, 0.5366, 0.4107], ["O", "4f", 0.1861, 0.5065, 0.7452], ["O", "4f", 0.2475, 0.0565, 0.9913], ["O", "4f", 0.318, 0.5106, 0.2689], ["O", "4f", 0.3877, -0.003, 0.5857], ["O", "4f", 0.4854, 0.4651, 0.8693]], "relaxed_in": "r²SCAN0", "starting_structure": "a calculated one from the Materials Project"}, "notes_on_the_results": {"notes": ["Our DFT code calculated the response to a field by perturbation theory in r²SCAN0, for the relaxed crystal.", "Electronic permittivity ε∞, with the ions held: 4.36 along b, and from 4.18 to 4.30 in the plane of a and c, with a mean of 4.28. Well below the gap and above the vibrations, the mean gives a refractive index of 2.069, and the birefringence is 0.045.", "Born charges in e, as means over directions, with their range over an element's sites: Ba +2.92, Nd +3.86 to +3.93, Ti +5.22 to +5.80, O −2.88 to −2.39.", "The run for the vibrations at Γ was stopped at our time limit, so neither they nor the static permittivity are given."]}, "run_times": {"this_calculation": ["Our DFT code, r²SCAN0 DFPT Γ-point phonons with their ground state, unfinished (64 atoms, 9 k-points): 10 h on 32 vCPUs (Intel Xeon).", "Our DFT code, r²SCAN0 single point (64 atoms, 9 k-points): 9.8 min on 16 vCPUs (AMD EPYC).", "Our DFT code, r²SCAN0 DFPT permittivity and Born charges with their ground state (64 atoms, 9 k-points): 48 min on 32 vCPUs (Intel Xeon).", "Together these used 348 vCPU-hours."]}}